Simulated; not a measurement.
{"formula": "NiSi64", "space_group": "R-3m", "property": "spin–orbit splittings at the band edges", "method": {"name": "r²SCAN with spin–orbit coupling", "program": "dft", "known_error": "In our tests on 11 semiconductors with no atom heavier than tellurium, r²SCAN's split-off energies were typically 5% under the measured ones (in Carrier and Wei, arXiv:cond-mat/0403409), while its gaps are usually too narrow, and its spin splittings have had only one test against measurement (Sakano et al., arXiv:1205.3005)."}, "notes": ["The bands, and so the gap, were made self-consistent with spin–orbit coupling, with no atom moved.", "The crystal has an inversion, which with time reversal keeps every level twofold, so no band's spins are split.", "But for a few atoms, the crystal's cell is nearly 32 copies of a smaller one. The smaller cell's bands and phonon branches are folded into this one's zone, so a gap may be direct, or a state or mode lie at Γ, only by that folding.", "The remaining notes are on the crystal's structure and ground state.", "In an intermetallic compound, boride, carbide or silicide of a transition metal, the gap in r²SCAN can be too wide as well as too narrow."], "structure": {"cell": {"a": 15.41, "c": 18.908}, "sites": [["Ni", "3a", 0, 0, 0], ["Si", "6c", 0, 0, 0.1865], ["Si", "6c", 0, 0, 0.3116], ["Si", "18h", 0.0832, 0.9168, 0.3539], ["Si", "18h", 0.0832, 0.9168, 0.4788], ["Si", "18h", 0.0839, 0.9161, 0.8535], ["Si", "18h", 0.0852, 0.9148, 0.978], ["Si", "18h", 0.1664, 0.8336, 0.6439], ["Si", "18h", 0.1665, 0.8335, 0.1473], ["Si", "36i", 0.0003, 0.2502, 0.687], ["Si", "36i", 0.0004, 0.2505, 0.8117]], "relaxed_in": "r²SCAN", "starting_structure": "a calculated one from the Open Quantum Materials Database"}, "values": {"r²SCAN_gap_without_the_coupling_eV": 0.53, "r²SCAN_gap_with_the_coupling_eV": 0.53, "valence_top_at": "Γ", "conduction_bottom_at": "Γ", "valence_spin_splitting_meV": 0, "valence_spin_splitting_coefficient_α_eV_Å": 0, "conduction_spin_splitting_meV": 0, "conduction_spin_splitting_coefficient_α_eV_Å": 0}, "ground_state": {"method": "r²SCAN", "program": "dft", "energy_above_hull_meV_per_atom": 28, "magnetic_order": "none"}, "notes_on_the_results": {"notes": ["Without the coupling, the valence edge at Γ has three levels within 196 meV. With it, the second pair of levels there lies 6.6 meV lower than the first, and the third 203 meV lower. The closest fit to one threefold level has a split-off energy of 10 meV. That doesn't count as a value, since unrelated levels can fit so small an energy by chance.", "Without the coupling, the conduction edge isn't a threefold level that lies clear of the other bands, so it gets no split-off energy."]}, "run_times": {"this_property": ["r²SCAN+SOC single point with band energies (65 atoms, 3×3×3 k-mesh, with a search for the band edges over many further k-points): 1.8 min on 16 vCPUs (AMD EPYC)."]}}